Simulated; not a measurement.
{"formula": "KFe2I8", "space_group": "C2/m", "property": "Bader charges", "method": {"name": "r²SCAN+U+rVV10 (U = 2.5 eV on Fe), with Bader's analysis of the density", "program": "our DFT code", "known_error": "In our tests on over 100 crystals, our DFT code's and VASP's mean charges of an element differed by 0.01 e in the median, and by about 0.3 e at most, in perchlorates, where our DFT code's match a calculation with all the electrons."}, "notes": ["Sites are numbered by element in the order of the structure's list, and are given only where an element's atoms differ by 0.05 e or more.", "A Bader charge is not an oxidation state: in a salt it's usually smaller, and in an alloy it also counts how the atoms share the space.", "Our own script averages the atoms' charges, and gives any maximum of the density on a bond between two like atoms of a non-metal or metalloid to those atoms.", "The values leave out spin–orbit coupling.", "The remaining notes are on the crystal's structure and ground state.", "In our tests on five chlorides and bromides, the gap in r²SCAN with a U was up to 1.5 eV too narrow.", "With spin–orbit coupling a gap in r²SCAN+U+rVV10 is usually too narrow, so it needn't be nearer the real one than the gap without.", "r²SCAN+U+rVV10 can choose the wrong magnetic order, or give one to a crystal that really has none."], "caution": "The crystal's structure or ground state is in some doubt; see the notes after the results.", "structure": {"cell": {"a": 12.85, "b": 11.852, "c": 6.71, "beta": 100.15}, "sites": [["K", "2a", 0, 0, 0], ["Fe", "4i", 0.2312, 0, 0.6409], ["I", "4i", 0.2562, 0, 0.2742], ["I", "4i", 0.4342, 0, 0.7793], ["I", "8j", 0.1409, 0.179, 0.7291]], "relaxed_in": "r²SCAN+U+rVV10 (U = 2.5 eV on Fe)", "starting_structure": "a calculated one from the Alexandria database"}, "values": {"mean_charges_e": {"K": 0.84, "Fe": 1.11, "I": -0.38}, "charges_of_unlike_sites_e": {"I1": -0.41, "I2": -0.2, "I3": -0.46}, "mean_basin_volumes_Å3": {"K": 23.3, "Fe": 14.2, "I": 52.8}}, "ground_state": {"method": "r²SCAN+U+rVV10", "program": "our DFT code", "energy_above_hull_meV_per_atom": 142, "magnetic_order": "antiferromagnetic"}, "notes_on_the_results": {"notes": ["The basins leave out 6% of the cell, where the density is under 0.001 electrons per bohr³.", "The remaining notes are on the crystal's structure and ground state.", "The ground state's band edges weren't searched for again with spin–orbit coupling, so its gap with that may be too wide."]}, "run_times": {"this_property": ["Our DFT code, r²SCAN+U+rVV10 single point with Bader charges (22 atoms, 48 k-points, spin-polarised): 3.0 min on 16 vCPUs (Intel Xeon)."]}}